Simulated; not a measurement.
{"formula": "SrRhBi", "space_group": "P2_1/c", "property": "band gap", "method": {"name": "HSE06, without phonons or spin–orbit coupling, but for the values that name the coupling", "program": "dft", "known_error": "In our tests HSE06 closed several narrow gaps, of up to 0.3 eV, and an optical one of 0.75 eV. A zero can also be false where the real crystal has a lower symmetry."}, "structure": {"cell": {"a": 6.777, "b": 6.818, "c": 8.454, "beta": 123.52}, "sites": [["Sr", "4e", 0.2126, 0.139, 0.4209], ["Rh", "4e", 0.3712, 0.5934, 0.321], ["Bi", "4e", 0.2522, 0.6318, 0.5682]], "relaxed_in": "r²SCAN+rVV10", "starting_structure": "a calculated one from the Alexandria database"}, "values": {"band_gap_eV": 0.0, "band_gap_with_spin_orbit_eV": 0.0}, "ground_state": {"method": "r²SCAN+rVV10", "program": "dft", "energy_above_hull_meV_per_atom": 62, "band_gap_eV": 0.0, "band_gap_with_spin_orbit_eV": 0.0, "magnetic_order": "none"}, "notes_on_the_results": {"notes": ["The valence and conduction bands overlap, by at least 0.53 eV.", "When HSE06 is made self-consistent with spin–orbit coupling, any gap is still under 0.05 eV."]}, "run_times": {"this_property": ["HSE06 single point with band energies (12 atoms, 48 k-points, bands at 6 k-points): 41 s on 16 vCPUs (AMD EPYC).", "HSE06+SOC single point with band energies (12 atoms, 48 k-points, bands at 2 k-points): 3.4 min on 32 vCPUs (AMD EPYC).", "Together these used 2.0 vCPU-hours."]}}